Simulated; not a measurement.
{"formula": "Ta2WCo9", "space_group": "P4/mmm", "property": "Bader charges", "method": {"name": "r²SCAN, with Bader's analysis of the density", "program": "our DFT code", "known_error": "In our tests on over 100 crystals, our DFT code's and VASP's mean charges of an element differed by 0.01 e in the median, and by about 0.3 e at most, in perchlorates, where our DFT code's match a calculation with all the electrons."}, "notes": ["Sites are numbered by element in the order of the structure's list, and are given only where an element's atoms differ by 0.05 e or more.", "A Bader charge is not an oxidation state: in a salt it's usually smaller, and in an alloy it also counts how the atoms share the space.", "Our own script averages the atoms' charges, and gives any maximum of the density on a bond between two like atoms of a non-metal or metalloid to those atoms.", "Electrons between the atoms, as in an electride, count as an atom's unless the density has a maximum there.", "The values leave out spin–orbit coupling.", "The remaining notes are on the crystal's structure and ground state.", "r²SCAN puts the magnetic metals Cr, Fe and Co too low in energy beside many of their compounds, so one that has been made can seem unstable, most of all where that element is among its competing phases.", "r²SCAN can give a metal moments that are too large, or that the real one lacks, and can choose the wrong order."], "structure": {"cell": {"a": 3.6, "c": 10.798}, "sites": [["Ta", "2g", 0, 0, 0.3324], ["W", "1a", 0, 0, 0], ["Co", "1c", 0.5, 0.5, 0], ["Co", "2e", 0, 0.5, 0.5], ["Co", "2h", 0.5, 0.5, 0.3307], ["Co", "4i", 0, 0.5, 0.1614]], "relaxed_in": "r²SCAN", "starting_structure": "a calculated one from the Alexandria database"}, "values": {"mean_charges_e": {"Ta": 1.27, "W": 0.75, "Co": -0.37}, "charges_of_unlike_sites_e": {"Co1": -0.24, "Co2": -0.42, "Co3": -0.43, "Co4": -0.34}, "mean_basin_volumes_Å3": {"Ta": 12.2, "W": 13.2, "Co": 11.4}}, "ground_state": {"method": "r²SCAN", "program": "our DFT code", "energy_above_hull_meV_per_atom": 59, "magnetic_order": "ferromagnetic"}, "run_times": {"this_property": ["Our DFT code, r²SCAN single point with Bader charges (12 atoms, 588 k-points, spin-polarised): 63 s on 16 vCPUs (AMD EPYC)."]}}